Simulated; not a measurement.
{"formula": "BaSnP2", "space_group": "I-42d", "property": "Mössbauer parameters", "of": {"nucleus": "119Sn"}, "method": {"name": "r²SCAN+rVV10", "program": "dft", "known_error": "In our tests its isomer shifts missed 27 measured ones by 0.12 mm/s on average, and its splittings were typically a quarter off, and too large for tin(II)."}, "notes": ["The parameters are for atoms at rest. Velocities are for the γ ray of 23.87 keV. The splitting has the sign of eQVzz, for the excited level's tabulated quadrupole moment Q of −132 mb (Stone, IAEA, INDC(NDS)-0833, 2021).", "The isomer shift is against CaSnO₃ or SnO₂, from the density at the nucleus by a straight line that is fitted to the measured shifts of 27 sites. How well it ranks similar crystals hasn't been tested.", "Spin–orbit coupling is left out, which can move the gradients at and beside Sn. In our tests it moved some heavy elements' by next to nothing, and Bi's in Bi₂Se₃ by over half."], "caution": "The crystal's structure or ground state is in some doubt; see the notes after the results.", "structure": {"cell": {"a": 7.451, "c": 8.282}, "sites": [["Ba", "4a", 0, 0, 0], ["Sn", "4b", 0, 0, 0.5], ["P", "8d", 0.3235, 0.25, 0.125]], "relaxed_in": "r²SCAN+rVV10", "starting_structure": "a calculated one from the Alexandria database"}, "values": {"sites": {"Sn": {"isomer_shift_mm_per_s": 1.55, "quadrupole_splitting_mm_per_s": -0.84, "Vzz_1e21_V_per_m2": 10.2, "asymmetry": 0, "Vzz_axis": "along c"}}}, "ground_state": {"method": "r²SCAN+rVV10", "program": "dft", "energy_above_hull_meV_per_atom": 66, "magnetic_order": "none"}, "notes_on_the_results": {"notes": ["By Löwdin's projections, Sn's valence shell holds 1.21 s and 2.27 p electrons, of which the p orbital along the axis of Vzz holds 0.74 electrons, and the two across it 0.76 each on average. These counts move charge from anions to cations, so they compare only between sites with like neighbours, and to about 0.03 electron. In our tests an imbalance of under 0.2 electron followed the gradient poorly. In a few test crystals an s electron was worth about +3.6 mm/s of shift, and a p electron −0.4.", "The remaining notes are on the crystal's structure and ground state.", "At its size, the gap in r²SCAN+rVV10 is typically 20 to 40% too narrow, by our tests, and can be under half the real one."]}, "run_times": {"this_property": ["r²SCAN+rVV10 single point with electric field gradients (8 atoms, 192 k-points): 22 s on 4 vCPUs (Intel Xeon).", "r²SCAN+rVV10 single point (8 atoms, 192 k-points): 24 s on 4 vCPUs (Intel Xeon).", "Together these used 3.1 vCPU-minutes."]}}